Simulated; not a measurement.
{"formula": "TlAu3O6", "space_group": "C2/m", "property": "one free layer's structure and bands, and the energy to peel it off the crystal", "method": {"name": "r²SCAN+rVV10, with HSE06 for the gap that is marked so", "program": "dft", "known_error": "In our tests its exfoliation energies lay within the wide scatter of measurements for three crystals and 35% under the one measurement for a fourth, the gaps of 11 monolayers were on average a fifth narrower than tunnelling spectra give on a substrate (which itself narrows them), and the ionisation energies of three dichalcogenides were within 0.15 eV of the usual values on a substrate, so that with the narrow gaps their affinities came out 0.4 to 0.6 eV too large, while wide-gap BN's ionisation energy was 1.5 eV too small. Those tests were all without HSE06."}, "notes": ["Energies are for each Å² that the layer has in the crystal.", "The layer's other figures leave out spin–orbit coupling.", "The layer was relaxed with about 14 Å of vacuum between its images, keeping its symmetry, and wasn't tested for distortions or unstable vibrations. Its cell is converged to about 0.3% by its stress, with any steps made between relaxations in fixed cells.", "The space group and the ground state are the bulk crystal's, as are the sizes of the errors in the later notes, though their warnings about the method hold for the layer too.", "The remaining notes are on the crystal's structure and ground state.", "In our tests on compounds of Rh, Ir, Pd, Pt or Au with oxygen or a halogen, the gap in r²SCAN+rVV10 was typically 30 to 50% narrower than HSE06's, which may itself be too wide."], "caution": "Some of these results are doubtful; see the notes after them.", "values": {"exfoliation_energy_meV_per_Å2": 34.5, "exfoliation_energy_meV_per_atom": 139, "layer_band_gap_eV": 2.03, "layer_gap_is_direct": false, "layer_least_direct_gap_eV": 2.51, "layer_valence_top_at": "Γ", "layer_conduction_bottom_at": "K", "layer_band_gap_hse06_eV": 3.25, "layer_band_gap_with_spin_orbit_eV": 2.05, "layer_ionisation_energy_eV": 6.83, "layer_electron_affinity_eV": 4.8, "layer_magnetic_order": "none", "layer_thickness_between_outermost_nuclei_Å": 1.65, "layer_strain_when_freed_percent": {"least": -3.7, "greatest": -1.5}, "layer_spacing_in_the_crystal_Å": 3.51, "shortest_contact_between_layers_Å": 2.68}, "structure": {"free_layer": {"layer_group_in_its_standard_setting": "p-3m1", "cell": {"a": 6.633, "b": 6.633, "gamma": 120.0}, "columns": ["element", "x", "y", "height_Å"], "atoms": [["Tl", 0.0, 0.0, 0.0], ["Au", 0.0, 0.5, 0.0], ["Au", 0.5, 0.0, 0.0], ["Au", 0.5, 0.5, 0.0], ["O", 0.3752, 0.1876, -0.827], ["O", 0.8124, 0.1876, -0.827], ["O", 0.8124, 0.6248, -0.827], ["O", 0.1876, 0.3752, 0.827], ["O", 0.1876, 0.8124, 0.827], ["O", 0.6248, 0.8124, 0.827]], "relaxed_in": "r²SCAN+rVV10"}, "bulk_crystal": {"cell": {"a": 10.529, "b": 6.729, "c": 4.057, "beta": 101.59}, "sites": [["Tl", "2a", 0, 0, 0], ["Au", "2b", 0, 0.5, 0], ["Au", "4f", 0.25, 0.25, 0.5], ["O", "4i", 0.1501, 0, 0.538], ["O", "8j", 0.1274, 0.2825, 0.0639]], "relaxed_in": "r²SCAN+rVV10", "starting_structure": "a guess, made by putting other elements into another crystal's structure, and relaxing or resizing it with learned potentials"}}, "ground_state": {"method": "r²SCAN+rVV10", "program": "dft", "energy_above_hull_meV_per_atom": 0, "magnetic_order": "none"}, "notes_on_the_results": {"notes": ["Where the edges lie is less sure than the gap, since other valleys may come close.", "In HSE06, by the DFT code, at the same positions and without spin–orbit coupling, the layer's gap is 3.25 eV, indirect by 0.34 eV. The crystal's gap in HSE06 is 2.44 eV.", "In the DFT code's r²SCAN+rVV10, the layer's gap is 2.05 eV with spin–orbit coupling and 2.03 eV without.", "The shortest contact between the crystal's layers is Tl–O, which may be partly a chemical bond, unlike those in the van der Waals crystals of our tests."]}, "run_times": {"this_property": ["r²SCAN+rVV10 single point, 17 runs (10 atoms): from 8 s to 28 s (both of those: 16 k-points, cell with vacuum) on 4 vCPUs (Intel Xeon), summing to 3.9 min.", "r²SCAN+rVV10 relaxation in a fixed cell, 5 runs (10 atoms, 16 k-points, cell with vacuum): from 4 s (4 steps) to 11 s (5 steps) on 16 vCPUs, summing to 38 s.", "r²SCAN+rVV10 single point with band energies, 4 runs (10 atoms, 16 k-points, cell with vacuum): from 5 s (bands at 33 k-points) to 13 s (bands at 28 k-points) on 16 vCPUs, summing to 36 s.", "HSE06 single point with band energies (10 atoms, 36 k-points, bands at 1 k-point, cell with vacuum): 23 s on 32 vCPUs (Intel Xeon).", "HSE06 single point with band energies (10 atoms, 112 k-points, bands at 2 k-points): 16 s on 16 vCPUs (AMD EPYC).", "r²SCAN+rVV10+SOC single point with band energies (10 atoms, 9 k-points, bands at 10 k-points, cell with vacuum): 11 s on 16 vCPUs (Intel Xeon).", "Together these used 55 vCPU-minutes."]}}